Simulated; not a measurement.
{"formula": "NiPu2ZrS5", "space_group": "Cmc2_1", "property": "band gap", "method": {"name": "HSE06, without phonons or spin–orbit coupling", "program": "dft", "known_error": "We have no test on such magnets, and in our tests on four magnetic dioxides of actinides HSE06 missed the measured gap by 0.3 eV on average."}, "notes": ["HSE06 with spin–orbit coupling isn't set up here for magnets.", "Spin–orbit coupling, which is left out, splits a partly filled f shell, and may change this gap markedly.", "Coordinates of k are in the reciprocal axes of the conventional cell.", "The remaining notes are on the crystal's structure and ground state.", "A partly filled 5f shell has several states in r²SCAN, and a calculation can end in one that is up to 0.1 eV per atom above the lowest, with another gap and another ranking of the magnetic orders. In our tests, r²SCAN's volumes for metals with moments on plutonium ran from 6% too small to 10% too large.", "The ground state's moments on plutonium are the spins alone, without the orbital moments that spin–orbit coupling brings. The real moments on plutonium, and their order, may be quite different, and in many such metals they vanish.", "DFT can miss strong correlation in the 5f bands of plutonium, so the real states at the Fermi level may be quite different.", "r²SCAN can give a metal moments that are too large, or that the real one lacks, and can choose the wrong order."], "caution": "The crystal's structure or ground state is in some doubt; see the notes after the results.", "structure": {"cell": {"a": 3.737, "b": 16.276, "c": 11.587}, "sites": [["Ni", "4a", 0, 0.0632, 0], ["Pu", "4a", 0, 0.3791, 0.2771], ["Pu", "4a", 0, 0.3934, 0.9254], ["Zr", "4a", 0, 0.3242, 0.5992], ["S", "4a", 0, 0.0001, 0.8324], ["S", "4a", 0, 0.1606, 0.5984], ["S", "4a", 0, 0.193, 0.9442], ["S", "4a", 0, 0.1943, 0.2581], ["S", "4a", 0, 0.4775, 0.597]], "relaxed_in": "r²SCAN", "starting_structure": "a calculated one from the Alexandria database"}, "values": {"band_gap_eV": 0.26, "gap_type": "indirect", "valence_top_at": "Γ", "conduction_bottom_at": "zone-boundary point k = (0, 1, 0.5)", "least_direct_gap_eV": 0.37, "least_direct_gap_at": "Γ", "band_gap_with_spin_orbit_eV": null}, "ground_state": {"method": "r²SCAN", "program": "dft", "energy_above_hull_meV_per_atom": 2, "band_gap_eV": 0.0, "band_gap_with_spin_orbit_eV": 0.0, "magnetic_order": "antiferromagnetic", "kind_of_order_is_decided_in_this_method": false}, "notes_on_the_results": {"notes": ["The remaining notes are on the crystal's structure and ground state.", "The magnetic order is undecided, since the lowest states are too close to rank with confidence.", "The ground state's bands, in r²SCAN, touch or overlap only slightly, and that functional can close a real gap.", "Spin–orbit coupling takes the ground state's density of states at the Fermi level from 0.09 to 0.20 per eV per atom."]}, "run_times": {"this_property": ["HSE06 single point with band energies, 2 runs (18 atoms, 81 k-points, spin-polarised): 3.0 h (bands at 5 k-points) and 3.2 h (bands at 6 k-points) on 16 vCPUs (Intel Xeon).", "HSE06 single point with band energies (18 atoms, 81 k-points, bands at 6 k-points, spin-polarised): 40 min on 32 vCPUs (Intel Xeon).", "PBEsol+U single point, 2 runs (18 atoms, 10 k-points, spin-polarised): 31 s to 1.9 min each on 4 vCPUs (Intel Xeon).", "PBEsol+U search for the lowest filling of the orbitals (18 atoms, 10 k-points, spin-polarised, light settings): 5.0 min on 4 vCPUs (Intel Xeon).", "Together these used 121 vCPU-hours."]}}